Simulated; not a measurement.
{"formula": "In2TeS4", "space_group": "I4/m", "property": "Seebeck coefficient against doping and temperature", "of": {"carriers": "electrons"}, "method": {"name": "Boltzmann equation at a constant relaxation time, on r²SCAN's bands with spin–orbit coupling and without rVV10", "program": "The DFT code and BoltzTraP2 26.3.1"}, "notes": ["BoltzTraP2 interpolated the bands from 331 k-points that symmetry leaves distinct, and misses further points near the edges by about 1 meV.", "Each mass is that of one parabolic band with as many electrons and the same conductivity or Seebeck coefficient.", "The values without an axis are for grains of all orientations side by side.", "While one sign of carrier conducts, the coefficient depends on how the relaxation time changes with energy, and not on its length. The second set of values has scattering in proportion to the density of states, which in doped crystals missed measurements by more, nearly always falling short, and sometimes had the wrong sign.", "The highest power factor is sought among the dopings of 10¹⁷ to 10²¹ per cm³ that give the coefficient the carriers' own sign, and leave the Fermi level within 0.5 eV of the gap.", "Doping only moves the Fermi level in the static crystal's bands, which is crude at 10²¹ per cm³. Phonon drag and polarons are left out, and whether the crystal can be so doped or so heated isn't calculated.", "The remaining notes are on the crystal's structure and ground state.", "The gap in r²SCAN+rVV10 is typically 20 to 30% too narrow, by our tests."], "caution": "Some of these results are doubtful; see the notes after them.", "values": {"net_doping_per_cm3": [1e+18, 1e+19, 1e+20, 1e+21], "seebeck_coefficient_microvolt_per_K": {"300 K": [-465, -271, -106, -23], "600 K": [-558, -361, -176, -57], "900 K": [-615, -417, -227, -88]}, "seebeck_coefficient_with_scattering_by_density_of_states_microvolt_per_K": {"300 K": [-408, -217, -63, 19], "600 K": [-500, -304, -124, 12], "900 K": [-554, -356, -167, -7]}, "seebeck_coefficient_by_axis_microvolt_per_K": {"a": {"300 K": [-463, -268, -103, -22], "600 K": [-553, -356, -170, -58], "900 K": [-610, -413, -223, -91]}, "c": {"300 K": [-470, -276, -113, -23], "600 K": [-566, -370, -184, -55], "900 K": [-622, -425, -233, -83]}}, "conductivity_over_relaxation_time_1e18_per_ohm_m_s": {"300 K": [0.084, 0.83, 7.7, 45], "600 K": [0.074, 0.74, 6.9, 43], "900 K": [0.063, 0.63, 6.0, 39]}, "conductivity_over_relaxation_time_by_axis_1e18_per_ohm_m_s": {"a": {"300 K": [0.082, 0.82, 7.3, 39], "600 K": [0.07, 0.7, 6.4, 38], "900 K": [0.059, 0.59, 5.5, 35]}, "c": {"300 K": [0.087, 0.87, 8.3, 57], "600 K": [0.081, 0.81, 7.8, 54], "900 K": [0.072, 0.72, 6.9, 48]}}, "fermi_level_above_the_conduction_band_bottom_eV": {"300 K": [-0.07, -0.01, 0.08, 0.36], "600 K": [-0.21, -0.09, 0.05, 0.33], "900 K": [-0.37, -0.19, 0.01, 0.29]}, "conductivity_mass_in_electron_masses": {"300 K": [0.34, 0.34, 0.37, 0.62], "600 K": [0.38, 0.38, 0.41, 0.65], "900 K": [0.44, 0.45, 0.47, 0.72]}, "seebeck_mass_in_electron_masses": {"300 K": [0.8, 0.81, 0.83, 0.75], "600 K": [0.82, 0.83, 0.83, 0.96], "900 K": [0.85, 0.86, 0.87, 1.0]}, "highest_power_factor_over_relaxation_time_1e10_W_per_m_K2_s": {"300 K": 8.9, "600 K": 22, "900 K": 35}, "doping_at_that_power_factor_per_cm3": {"300 K": 6e+19, "600 K": 1e+20, "900 K": 3e+20}, "seebeck_coefficient_at_that_power_factor_microvolt_per_K": {"300 K": -139, "600 K": -154, "900 K": -156}, "gap_of_these_bands_eV": 1.89}, "structure": {"cell": {"a": 7.276, "c": 6.757}, "sites": [["In", "4d", 0, 0.5, 0.25], ["Te", "2a", 0, 0, 0], ["S", "8h", 0.1811, 0.3242, 0]], "relaxed_in": "r²SCAN+rVV10", "starting_structure": "a calculated one from the Alexandria database"}, "ground_state": {"method": "r²SCAN+rVV10", "program": "dft", "energy_above_hull_meV_per_atom": 48, "magnetic_order": "none"}, "notes_on_the_results": {"notes": ["The bands have a gap of 1.89 eV, against a gap of 1.87 eV without spin–orbit coupling.", "Within 0.3 eV of their bottom, the conduction bands have minima at a point near k = (0.24, 0.15, 0) (4 valleys). Here k is in the reciprocal axes of the conventional cell. Valleys with a barrier of under 15 meV between them count as one."], "on_the_method": {"known_error": "In our only tests with gaps over 1 eV in r²SCAN, on three oxides and TiCoSb, whose gaps reach 2.2 eV, it fell short of all 14 measured coefficients, typically by a third."}}, "run_times": {"this_property": ["r²SCAN single point, 2 runs (7 atoms): 4 s (4×4×4 k-mesh) and 7 s (6×6×6 k-mesh) on 4 vCPUs (AMD EPYC).", "r²SCAN single point with band energies, 5 runs (7 atoms, 4×4×4 k-mesh): from 5 s (bands at 15 k-points) to 11 s (bands at 55 k-points) on 4 vCPUs (AMD EPYC), summing to 34 s.", "r²SCAN+SOC single point with band energies, 3 runs (7 atoms, 4×4×4 k-mesh): from 7 s (bands at 36 k-points) to 32 s (bands at 225 k-points) on 16 vCPUs (AMD EPYC), summing to 53 s.", "BoltzTraP2, band interpolation and Boltzmann transport (7 atoms, 6 bands, 331 irreducible k-points): 5 s on 4 vCPUs (AMD EPYC).", "BoltzTraP2, band interpolation and search for valleys (7 atoms, 6 bands, 331 irreducible k-points): 2 s on 4 vCPUs (AMD EPYC).", "Together these used 18 vCPU-minutes."]}}